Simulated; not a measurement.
{"step": "CH3CH2CH2* → CH3CH2CH* + H*", "face": "tetragonal MoSi₂(112)", "about": "Part of a network of reactions for the thermal atomic layer deposition of MoSi2 on itself. The slab was cut from the crystal at rev-vdW-DF2's lattice (a = 3.215, c = 7.867 Å), and is 8.3 Å thick, with its lowest 57% of atoms held and Si outermost. In rev-vdW-DF2 it had the lowest surface energy of 19 endings of 9 low-index faces that aren't polar, each in its smallest cell, at chemical potentials midway between those of the film's equilibria with its two neighbouring solids. In rev-vdW-DF2's tests of this slab with Cl, CO and an adatom, a finer k-mesh than the energies' moved an energy of adsorption by up to 0.02 eV (1.8%), a wider cell (where the site was the same) by 0.03 eV (2.3%), and more held layers by 0.09 eV (7.4%), where the percentages are of those energies' mean size. Its outer atoms shift off their symmetric places, in patterns that lie within 0.02 eV a cell of one another. The film is taken to be this form of the crystal, though it may grow in another, or be amorphous.", "method": "Plane-wave PAW DFT in our DFT code. rev-vdW-DF2 made the structures and vibrations, from starts that learned potentials proposed, and r²SCAN+rVV10, optB88-vdW and RPBE are single points on those structures. optB88-vdW is close kin to rev-vdW-DF2, so their agreement shows little, and RPBE has no dispersion, so it binds large fragments too weakly. A star marks what is adsorbed. Each fragment is alone in its cell on a clean face, where a film that grows is crowded and rough. Energies are electronic, with no zero-point energy unless they say so. The slab is Mo24Si60, with its lowest 48 atoms held, in a cell of 1.24 nm² by 25 Å, with a dipole correction. Its k-mesh is 2×2 shifted for structures and 3×3 for energies, which are extrapolated from a Gaussian smearing of 0.2 eV. Each energy had a search for lower electronic states. rev-vdW-DF2's also tested for a magnet, and the other methods have spin only where it found one. Wavenumbers are with the slab held still, so by the reduced mass the stretch of a bond to one of its atoms is too low, by up to about half where that atom is much the lighter. Reactants and products are each at their lowest found, and apart, from runs that aren't among those timed here. Atoms count as bonded within 1.22 times the sum of their covalent radii plus 0.1 Å, and hollows of different stacking aren't told apart.", "search": "The learned potential PET-MAD began 18 scans and 40 guesses with the bonds half made, and refined the lowest, which it also tried at 24 other places. Another learned potential climbed from 32 copies of the lowest tops. DFT tried 3 of the lowest paths, and a lower one may exist. Moves between sites and conformers are taken to be faster than the step. One calculator jumped between all these structures, which is the likely cause of any warning on its trajectory's energy.", "known_errors": ["Against 15 barriers of small molecules on Ru, Rh, Ir and NiAl, derived from measurements (three are those of functionals that match molecular beams, one of them RPBE), the mean absolute error was 0.41 eV (46% of the mean size) in rev-vdW-DF2, 0.50 (55%) in r²SCAN+rVV10, 0.35 (39%) in optB88-vdW and 0.16 (18%) in RPBE. On average rev-vdW-DF2 put the 7 from the gas 0.56 eV (77%) too low, the 5 splittings on the surface 0.29 eV (31%) too low and the 3 recombinations 0.28 eV (22%) too high. In rev-vdW-DF2, 29 differences between them of over 0.2 eV (0.87 on average) were 58% off, and 86% had the right sign. So rev-vdW-DF2 missed our pass mark (0.2 eV and 25%, with differences under 50% off and 85% right in sign). RPBE met it. Trends between faces are barely tested. No measured case had a halogen, a precursor or a large ligand, or was on Mo or a silicide.", "A random 162 steps were searched again on PET-MAD alone, about three times as hard and from another seed. In rev-vdW-DF2 its top was over 0.1 eV lower (about 14% of a typical barrier) in 24, and that much higher in 11. Only 10 of the lower ones were converged saddles that lead to the products, and those were at most 0.5 eV lower.", "As a test of the program alone, VASP made r²SCAN+rVV10 single points on the same structures for 1099 steps of smaller fragments without spin. Its barriers differed from our DFT code's by a mean 0.004 eV (0.6% of their mean size), and by at most 0.03."], "outcome": "The top is a saddle that was converged on DFT's forces, with a negative curvature along its mode. DFT relaxations from its two sides gave the structures before and after it. Those could stop at 0.05 eV/Å, so either may be a shelf and no true minimum.", "top_above_the_reactants_eV": {"rev-vdW-DF2": 1.44, "r²SCAN+rVV10": 1.48, "optB88-vdW": 1.52, "RPBE": 1.62, "range": "0.18 eV, 12% of their mean size (0.08 eV without RPBE)"}, "reaction_energy_eV": {"rev-vdW-DF2": 0.39, "r²SCAN+rVV10": 0.37, "optB88-vdW": 0.41, "RPBE": 0.5, "range": "0.13 eV, 31% of their mean size (0.04 eV without RPBE)", "signs": "agree"}, "rates": {"about": "By transition-state theory, at kT/h over the highest in free energy of the top and the two sides, with no tunnelling, diffusion or count of equivalent paths. Where two fragments meet, a constant is per site, and is to be multiplied by both coverages. The adsorbate's atoms vibrate harmonically on a rigid slab, with imaginary modes and those under 50 cm⁻¹ raised to that, which understates the entropy of what is loosely bound.", "°C": [200, 300, 400], "forward": {"rev-vdW-DF2_zero_point_change_to_the_top_eV": -0.16, "rev-vdW-DF2_prefactor_over_the_top_at_300_°C_per_s": "4.5e+12", "log10_rate_constant_per_s": {"rev-vdW-DF2": [-1.1, 1.4, 3.1], "r²SCAN+rVV10": [-1.5, 1.0, 2.8], "optB88-vdW": [-1.9, 0.7, 2.5], "RPBE": [-2.9, -0.2, 1.8], "range": [1.8, 1.6, 1.3], "range_without_RPBE": [0.8, 0.7, 0.6]}}, "backward": {"rev-vdW-DF2_zero_point_change_to_the_top_eV": -0.05, "rev-vdW-DF2_prefactor_over_the_top_at_300_°C_per_s": "9.7e+12", "log10_rate_constant_per_s": {"rev-vdW-DF2": [2.3, 4.2, 5.5], "r²SCAN+rVV10": [1.7, 3.7, 5.1], "optB88-vdW": [1.6, 3.6, 5.1], "RPBE": [1.6, 3.6, 5.0], "range": [0.7, 0.6, 0.5], "range_without_RPBE": [0.7, 0.6, 0.4]}}}, "in_rev-vdW-DF2": {"apart": {"CH3CH2CH2*": "C to 1 Si", "CH3CH2CH*": "C to 2 Si", "H*": "H to 1 Si"}, "along_the_path": {"before": {"eV_against_the_top_on_the_structures_mesh": -1.38, "parting_C1–H2_Å": 1.1, "bonded": "C to 1 Si"}, "top": {"eV_against_the_top_on_the_structures_mesh": 0.0, "parting_C1–H2_Å": 1.73, "bonded": "C to 1 Mo and 1 Si; H to 1 Mo and 1 Si"}, "after": {"eV_against_the_top_on_the_structures_mesh": -0.11, "parting_C1–H2_Å": 2.33, "bonded": "C to 1 Mo and 1 Si; H to 1 Mo and 1 Si"}}, "at_the_top": {"bonds_to_the_slab_Å": {"C1–Si(s)": [1.83], "C1–Mo(s)": [2.48], "H2–Mo(s)": [1.82], "H2–Si(s)": [1.86]}, "own_bonds_Å": {"C1–C4": 1.52, "C4–C7": 1.53}, "bader_charge_e": -1.07, "bader_charges_e": {"C1": -0.92, "C4": 0.07, "C7": 0.03}, "work_function_eV": {"clean": 4.58, "with_it": 4.28}, "d_band_centre_of_the_bonded_atoms_when_clean_eV": -0.28, "largest_move_of_a_slab_atom_Å": 0.75, "wavenumbers_cm-1": "741i 59 79 130 193 232 291 454 574 586 786 897 948 1012 1040 1082 1198 1254 1291 1358 1416 1441 1446 1533 2880 2915 2935 2956 3002 3008", "structure_Å": "C1 0.00 0.00 1.18; H2 1.53 0.27 0.43; H3 0.58 -0.84 1.58; C4 -0.27 1.06 2.23; H5 0.67 1.61 2.46; H6 -0.97 1.82 1.83; C7 -0.84 0.46 3.52; H8 -0.15 -0.28 3.95; H9 -1.80 -0.04 3.32; H10 -1.01 1.24 4.27; Mo(s) 0.64 0.74 -1.09; Si(s) -1.28 -0.59 0.01; Si(s) 3.11 -0.09 -0.49"}}, "run_times": ["a search for a fragment's poses with the learned potential PET-MAD (94 atoms): 550 s on 16 vCPUs (Intel Xeon).", "a search for a step's saddles with the learned potential PET-MAD (94 atoms): 734 s on 16 vCPUs (Intel Xeon).", "rev-vdW-DF2 search for a saddle and its ends in our DFT code, with the learned potential PET-MAD choosing the steps (94 atoms): 939 s on 16 vCPUs (AMD EPYC).", "rev-vdW-DF2 relaxation of a slab in our DFT code (84 atoms): 23 s on 16 vCPUs (AMD EPYC).", "rev-vdW-DF2 single point on a slab in our DFT code, with a search for lower electronic states, 3 runs (84 to 94 atoms): 16 to 285 s each on 16 vCPUs (AMD EPYC).", "r²SCAN+rVV10 single point on a slab in our DFT code, with a search for lower electronic states, 2 runs (84 to 94 atoms): 92 to 120 s each on 16 vCPUs (AMD EPYC).", "optB88-vdW single point on a slab in our DFT code, with a search for lower electronic states, 2 runs (84 to 94 atoms): 29 to 64 s each on 16 vCPUs (AMD EPYC).", "RPBE single point on a slab in our DFT code, with a search for lower electronic states, 2 runs (84 to 94 atoms): 41 to 59 s each on 16 vCPUs (AMD EPYC).", "searches for saddles and their ends with a learned potential, and not DFT (94 atoms): 19 s on one shared H100.", "rev-vdW-DF2 force constants of an adsorbate by finite differences in our DFT code, 2 runs (94 atoms): 585 to 605 s each on 16 vCPUs (AMD EPYC)."]}